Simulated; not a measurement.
{"formula": "Co2N", "space_group": "Pnnm", "property": "surface energy and work function", "of": {"face": "(0 1 0)", "termination": "half a plane of N, with Co at 0.79 Å beneath it as cut"}, "method": {"name": "r²SCAN on a slab", "program": "dft", "known_error": "In our r²SCAN tests on four faces of Fe and Ni, work functions were 0.25 to 1.0 eV too low, and Fe's mean surface energy matched measurement; other magnets' are untested."}, "notes": ["The slab was started in the crystal's magnetic order, and no other was tried at the face.", "The surface stress is rough: in our test on one face of a metal, it went from 0.8 to 1.9 N/m with the mesh and the thickness.", "The moments are sizes, for each element's outermost atoms, however deep those lie. Each is within a sphere whose radius is about 0.4 of its atom's shortest bond, so a change in that bond at the face changes the value by that alone.", "The cut leaves half of one plane on each side, and a face that ends in a whole plane can have very different values.", "The cut breaks 49.9 Co–Co (2.60 to 2.74 Å) and 25.0 Co–N (1.87 to 1.92 Å) bonds per nm², for the two new faces together.", "The slab is bare and stoichiometric. A learned potential (PET-OMat) chose its cut and starting positions, from which r²SCAN relaxed it. A reconstruction may have been missed, and no other thickness was tried.", "The remaining notes are on the crystal's structure and ground state.", "r²SCAN can give a metal moments that are too large, or that the real one lacks, and can choose the wrong order.", "r²SCAN puts the magnetic metals Cr, Fe and Co too low in energy beside many of their compounds, so this crystal's energy above the hull may be too high."], "caution": "The crystal's structure or ground state is in some doubt; see the notes after the results.", "values": {"surface_energy_J_per_m2": 1.6, "work_function_eV": 5.27, "tensile_surface_stress_averaged_over_directions_N_per_m": 0.5, "outer_atoms_move_out_from_slab_middle_A": {"N": -0.17}, "moment_within_spheres_of_topmost_atoms_μB": {"Co": 1.42}, "their_moment_within_spheres_in_the_crystal_μB": {"Co": 1.1}}, "structure": {"cell": {"a": 4.297, "b": 4.576, "c": 2.796}, "sites": [["Co", "4g", 0.2603, 0.3274, 0], ["N", "2a", 0, 0, 0]], "relaxed_in": "r²SCAN", "starting_structure": "a measured one from the Crystallography Open Database", "slab": {"atoms": 36, "thickness_A": 13.7, "surface_cell": {"a": 5.13, "b": 5.13, "gamma": 113.9}}}, "ground_state": {"method": "r²SCAN", "program": "dft", "energy_above_hull_meV_per_atom": 197, "magnetic_order": "antiferromagnetic"}, "notes_on_the_results": {"notes": ["The remaining notes are on the crystal's structure and ground state.", "In its magnetic order, a distortion shifts atoms by up to 0.01 Å, which is averaged out in the structure that is given."]}, "run_times": {"this_property": ["The learned potential PET-OMat, first guess at the structure, which DFT may not use (12 atoms): 13 s on 4 vCPUs (AMD EPYC).", "The learned potential PET-OMat, screening and relaxations of candidate slabs, 3 runs (at most 96 atoms): from 44 s (1 face) to 5.3 min (14 faces) on 16 vCPUs, summing to 6.9 min.", "r²SCAN relaxation in a fixed cell, 2 runs (spin-polarised, cell with vacuum): 43 min (36 atoms, 64 k-points, 9 steps) and 2.5 h (60 atoms, 32 k-points, 7 steps) on 16 vCPUs (Intel Xeon).", "r²SCAN relaxation in a fixed cell (36 atoms, 49 k-points, spin-polarised, cell with vacuum, 10 steps): 37 min on 32 vCPUs (AMD EPYC).", "r²SCAN single point, 6 runs (spin-polarised): from 72 s (12 atoms, 1,936 k-points) to 43 min (60 atoms, 66 k-points, cell with vacuum) on 16 vCPUs, summing to 72 min.", "r²SCAN relaxation in a fixed cell, with its SCF unconverged (36 atoms, 49 k-points, spin-polarised, cell with vacuum): 7.0 min on 16 vCPUs (AMD EPYC).", "Together these used 95 vCPU-hours.", "These runs were for 3 cuts of its faces together."]}}